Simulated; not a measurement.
{"formula": "Na3ReO5", "space_group": "P3_121", "property": "second-order optical susceptibility", "method": {"name": "r²SCAN perturbation theory to third order, for the electrons at low frequency with the ions held", "program": "The DFT code, with our own scripts for the figures over directions", "known_error": "In our tests on 17 crystals with gaps over 1.5 eV in r²SCAN, a main entry was typically 15% from the one measured with infrared light and at worst 3 times it, in NaNO₂, and small entries were far rougher."}, "notes": ["The response has local fields but no excitons, and keeps r²SCAN's own gap, which is about 2.9 eV on its k-mesh, though a mesh can miss the band edges.", "d is half of χ⁽²⁾, in Voigt's notation with x along a and z along c. Symmetry, and Kleinman's at low frequency, gives the entries that aren't listed, and all change sign in the inverted crystal.", "A powder's d is Kurtz and Perry's root mean square over orientations, which ignores phase matching. The largest d is a size, without its sign.", "Miller's ratio is the powder's d over the cube of the mean linear susceptibility.", "The values leave out spin–orbit coupling.", "The remaining notes are on the crystal's structure and ground state.", "A measured crystal that otherwise matches it is reported with a distortion to a lower symmetry, which the calculated one lacks.", "The gap in r²SCAN is typically 20 to 30% too narrow, by our tests."], "structure": {"cell": {"a": 5.492, "c": 13.563}, "sites": [["Na", "3a", 0.2772, 0, "1/3"], ["Na", "6c", 0.0755, 0.3771, 0.9175], ["Re", "3b", 0.3773, 0, "5/6"], ["O", "3b", 0.7003, 0, "5/6"], ["O", "6c", 0.1605, 0.8372, 0.9405], ["O", "6c", 0.1675, 0.6609, 0.7705]], "relaxed_in": "r²SCAN", "starting_structure": "a measured one from the Crystallography Open Database"}, "values": {"powder_d_pm_per_V": 0.33, "largest_d_with_pump_and_harmonic_polarised_alike_pm_per_V": 0.48, "light_polarised_for_that_d": "along a", "d_pm_per_V": {"d11": 0.48}, "refractive_indices_for_light_polarised": {"across c": 1.728, "along c": 1.741}, "miller_ratio_pm_per_V": 0.041}, "ground_state": {"method": "r²SCAN", "program": "dft", "energy_above_hull_meV_per_atom": 0, "magnetic_order": "none"}, "notes_on_the_results": {"notes": ["The remaining notes are on the crystal's structure and ground state.", "The crystal's relaxation began in space group P3_1 with 27 atoms in the primitive cell, and ended within 0.03 Å of the higher symmetry of space group P3_121."]}, "run_times": {"this_property": ["r²SCAN DFPT Raman tensors and χ⁽²⁾ with their ground state (27 atoms, 50 k-points, further k-points of its own for the field's response): 2.1 min on 16 vCPUs (Intel Xeon)."]}}